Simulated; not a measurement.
{"formula": "Ce2HCl3", "space_group": "C2/m", "property": "effective masses", "method": {"name": "r²SCAN+U without spin–orbit coupling or phonons, as the bare bands' conductivity masses, averaged over each edge's carriers at 300 K", "program": "The DFT code and BoltzTraP2 26.3.1"}, "notes": ["A carrier's mass is the harmonic mean over directions.", "The distance to the next band is the least at one k-point, among the states within 0.1 eV of the edge.", "The moments are held in their order, which a real crystal may have lost at 300 K. Another order, even of nearly the same energy, can halve or double a heavy mass.", "Values are capped at 50 mₑ. A heavier mass is only rough, and the interpolation's noise can make it far too light.", "These masses can depend strongly on the U, and with the same U two codes differed by a quarter in one of our tests. Real carriers in such a crystal may hop as small polarons, which are left out.", "The remaining notes are on the crystal's structure and ground state.", "In our tests on UO₂, CeO₂ and CeF₃, the gap in r²SCAN+U was about 1 to 3 eV too narrow (against the measured gaps in Chen and Kaltsoyannis, J. Phys. Chem. C 126, 11426, 2022; Lukens et al., Chemical Science, 2023; and Itoh et al., Journal of Luminescence, 2009).", "r²SCAN+U can choose the wrong magnetic order, or give one to a crystal that really has none."], "caution": "Some of these results are doubtful; see the notes after them.", "values": {"electron_mass_mₑ": 8.7, "electron_masses_by_direction_mₑ": {"along b": 5.1, "along a": 6.7, "normal to the ab plane": "over 50"}, "electron_density_of_states_mass_mₑ": 4.6, "effective_density_of_conduction_states_at_300_K_per_cm3": 2.4e+20, "distance_to_the_next_conduction_band_of_its_spin_eV": 0.0, "hole_mass_mₑ": 4.4, "hole_masses_by_direction_mₑ": {"along b": 1.6, "along a": 18, "normal to the ab plane": "over 50"}, "hole_density_of_states_mass_mₑ": 3.7, "effective_density_of_valence_states_at_300_K_per_cm3": 1.8e+20, "distance_to_the_next_valence_band_of_its_spin_eV": 0.2}, "structure": {"cell": {"a": 16.087, "b": 4.133, "c": 10.536, "beta": 117.81}, "sites": [["Ce", "4i", 0.1017, 0, 0.4584], ["Ce", "4i", 0.3618, 0, 0.2055], ["H", "4i", 0.0684, 0, 0.6562], ["Cl", "4i", 0.1583, 0, 0.0009], ["Cl", "4i", 0.2639, 0, 0.3764], ["Cl", "4i", 0.4499, 0, 0.7567]], "relaxed_in": "r²SCAN+U (U = 1 eV on Ce)", "starting_structure": "a calculated one from the Alexandria database"}, "ground_state": {"method": "r²SCAN+U", "program": "dft", "energy_above_hull_meV_per_atom": 0, "magnetic_order": "antiferromagnetic", "kind_of_order_is_decided_in_this_method": false}, "notes_on_the_results": {"notes": ["Electrons: 5.11 mₑ along b, 6.66 along a and 1100 normal to the ab plane, with a harmonic mean of 8.65. Their density-of-states mass, with all bands and valleys, is 4.55 mₑ. At the edge's own wavevector, the next band of its spin lies 0.09 eV higher. Among the states within 0.1 eV of the edge, that vertical distance falls to zero.", "Holes: 1.58 mₑ along b, 17.8 along a and 1300 normal to the ab plane, with a harmonic mean of 4.35. Their density-of-states mass, with all bands and valleys, is 3.69 mₑ. At the edge's own wavevector, the next band of its spin lies 0.35 eV lower. Among the states within 0.1 eV of the edge, that vertical distance falls to about 0.20 eV.", "HSE06 leaves no gap, so the real crystal may be a semimetal without these band edges.", "The conduction band may be cerium's 4f, which r²SCAN misplaces.", "The magnetic cell is twice as large as the crystal's primitive cell. That folds the bands, so the next band can be the same one, brought from another wavevector.", "The remaining notes are on the crystal's structure and ground state.", "The lowest calculated mixture of competing phases rests on the fitted energy of Ce, with which that metal's compounds are usually off by 0.1 eV for each of its atoms, and seldom by over 0.3. Alloys and other metal-rich compounds of Ce are left out in r²SCAN+U, and one of them might lower the mixture.", "The magnetic order is undecided, since the lowest states are too close to rank with confidence."], "on_the_method": {"known_error": "We have no test on magnets or on bands as narrow as its electrons' and holes', whose masses depend strongly on the functional and the U, and whose real carriers often hop as small polarons."}}, "run_times": {"this_property": ["r²SCAN+U single point with band energies, 5 runs (24 atoms, 150 k-points, spin-polarised): from 5.1 min (bands at 18 k-points) to 14 min (bands at 320 k-points) on 16 vCPUs (Intel Xeon), summing to 43 min.", "BoltzTraP2, band interpolation and Boltzmann transport (24 atoms, 24 bands, 135 irreducible k-points): 7 s on 4 vCPUs (AMD EPYC).", "Together these used 11 vCPU-hours."]}}